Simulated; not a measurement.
{"material": "amorphous SiO₂/largely crystalline HfO₂ with an oxide layer of 75% B and 25% Ag", "family": "dipole layers between amorphous silica and largely crystalline hafnia", "design": {"dopant": "Ag", "codopant": "B", "share": 75}, "added_cations_1e14_per_cm2": {"Ag": 1.81, "B": 5.44}, "method": "Learned potentials made this structure. NEP89 quenched the two films, and PET-MAD relaxed them, and then, with every mass set to 25 u, melted the middle of the stack at 5000 K, held it at 3200 K for 4.5 ps, cooled it to 1400 K in 9 ps and then to 100 K, and relaxed it. r²SCAN at 500 eV (PAW, Γ point, dipole correction) then relaxed it for up to 12 steps, towards 0.12 eV/Å. Atoms tagged 0 stayed where the potentials put them, and those tagged 2 moved as one body. The undoped stacks' and crystalline oxides' values were calculated beforehand in the DFT code, with the same PAW files. A threshold shift is the vacuum step of a blank, which is the same stack with a layer of HfO₂, less this stack's.", "check_against_measurements": "This method missed its check: for six elements, differences between mean shifts were 0.32 V off, where 0.25 was allowed and predicting no change gives 0.44. That supports a large change's direction, and not its size. The other quantities are unchecked. No measured shift was compared for Ag. No measured shift was compared for B.", "limits": "There is no silicon channel, gate metal or fixed charge, and the layer was put at the interface by hand. The potentials have no explicit long-range electrostatics. PET-MAD's energies favour large dipoles more than r²SCAN's do, so it probably exaggerates differences between layers. The slab's free faces can set its gap. The melt's height is fixed by an assumed volume for each oxide, which the added thickness mostly repeats.", "note": "This is one small glass. Its step scatters from glass to glass by 0.6 to 1.2 V, depending on the layer, so only the mean of many is a prediction. A state's shares are as the DFT code divides it among the atoms, and another division would give other shares.", "zero_of_the_shifts": "The blank only adds HfO₂ to HfO₂, which should shift nothing, yet its vacuum step lies 0.26 ± 0.05 V from that of the stack with no layer, for an unknown cause. So the zero of these shifts is unsure by about that much, and those from the blank were mostly more negative than the measured ones.", "threshold_shift_of_all_cells_V": {"mean": -0.613, "standard_error": 0.095, "cells": 127, "mean_from_the_stack_with_no_layer": -0.352}, "r2SCAN": {"vacuum_step_hafnia_less_silica_eV": -0.58, "slab_gap_eV": 3.754, "highest_filled_state_shares": {"O": 0.55, "Si": 0.0, "Hf": 0.03, "Ag": 0.42, "B": 0.0}, "lowest_empty_state_shares": {"O": 0.44, "Si": 0.02, "Hf": 0.1, "Ag": 0.38, "B": 0.06}, "threshold_shift_V": -1.005, "largest_force_left_eV_per_angstrom": 0.092, "dopants": {"Ag": {"effective_coordination_number": 2.03, "oxygen_bond_angstrom": 2.143, "share_of_its_oxygens_on_Si": 0.25, "share_of_its_oxygens_on_Hf": 0.75}, "B": {"effective_coordination_number": 2.62, "oxygen_bond_angstrom": 1.333, "share_of_its_oxygens_on_Si": 0.38, "share_of_its_oxygens_on_Hf": 0.5}}, "Si_O_Si_bridges": 44, "oxygens_on_one_Si": 8, "O_O_bonds": 0}, "structure_from_the_learned_potentials": {"cell_angstrom": [10.5, 10.5, 29.0], "elements": "O O Si O O O O Si O O O Si O O O Si O Si Si O O O O O O O Si O Si Si O O O Si O O Si O Si O Si O O O O Si O O Si O Si O O O O Si O O Si O O Si Si O O Si Si O Si Si O O O Hf O Hf O Hf Hf Hf Hf Hf O O O O O Hf O O O O O O O Hf O Hf O Hf O Hf O O Hf O Hf O Hf O O O Hf O O O O Hf O O O O O Hf O Hf Hf O O O Hf O Hf O O O O Hf O Hf O O O O O O Ag O O O B Ag B B O O O O O B B B", "tags": "011101100111100111110100110110010101000001100110000011000111101100001101111222121222221211121211222122211122121111222122121211211211111122222121111111111111111111", "positions_angstrom": [[8.967, 6.445, 8.487], [1.9, 9.451, 15.195], [8.112, 4.649, 11.728], [5.125, 6.723, 10.052], [9.405, 0.626, 8.373], [6.848, 5.629, 11.878], [9.209, 4.968, 10.611], [9.169, 3.607, 6.618], [5.308, 5.463, 5.659], [1.574, 3.23, 10.431], [8.385, 1.324, 13.132], [7.497, 0.473, 12.074], [10.455, 0.186, 14.085], [7.286, 8.563, 8.25], [1.901, 3.538, 7.9], [2.862, 10.069, 11.738], [8.308, 0.267, 10.712], [2.014, 4.307, 9.293], [9.594, 10.445, 9.792], [2.944, 9.629, 10.149], [4.008, 9.13, 7.739], [3.573, 4.76, 9.5], [6.119, 5.39, 8.092], [0.86, 5.498, 9.16], [5.484, 7.604, 12.435], [0.27, 2.285, 12.464], [3.455, 10.267, 8.735], [0.399, 0.677, 10.417], [0.85, 9.32, 13.981], [6.698, 5.622, 6.54], [3.082, 10.198, 5.577], [2.561, 1.174, 11.733], [2.336, 0.606, 7.911], [9.885, 1.647, 13.662], [7.866, 4.524, 6.193], [4.238, 9.818, 12.522], [9.377, 0.523, 6.746], [7.292, 7.122, 6.184], [1.704, 3.716, 6.297], [3.676, 7.601, 5.444], [1.979, 0.696, 6.316], [1.65, 9.322, 12.553], [5.561, 9.086, 14.734], [3.804, 6.419, 7.624], [4.608, 0.813, 9.258], [6.083, 2.8, 12.299], [7.291, 3.304, 11.36], [8.884, 2.026, 6.293], [8.414, 7.812, 9.161], [9.402, 3.874, 8.203], [4.685, 5.792, 8.815], [0.396, 0.261, 6.168], [6.288, 2.223, 7.997], [3.207, 4.716, 13.764], [2.661, 4.949, 5.734], [9.754, 5.168, 9.108], [0.123, 4.007, 5.935], [8.816, 4.544, 13.144], [1.188, 1.861, 11.212], [6.068, 1.255, 11.882], [7.582, 7.611, 10.543], [7.172, 8.71, 6.616], [9.206, 4.367, 14.694], [7.006, 9.582, 12.674], [8.358, 9.813, 6.247], [4.127, 9.036, 6.123], [3.829, 6.07, 6.041], [2.122, 2.226, 5.74], [6.256, 6.947, 11.188], [5.53, 9.056, 13.138], [5.762, 9.239, 5.95], [9.648, 8.826, 9.541], [4.866, 6.344, 17.471], [7.625, 3.076, 17.439], [4.804, 1.369, 17.602], [3.876, 9.381, 22.022], [0.375, 5.5, 23.501], [2.123, 1.545, 23.125], [4.271, 8.088, 18.293], [7.372, 4.137, 22.032], [5.547, 5.514, 19.331], [2.124, 6.797, 23.13], [9.114, 5.547, 21.55], [7.376, 7.945, 23.556], [9.112, 0.296, 21.538], [0.374, 7.943, 23.552], [3.822, 9.625, 19.74], [0.374, 4.134, 22.027], [1.507, 9.931, 17.546], [7.944, 4.354, 15.708], [7.235, 1.576, 19.049], [5.627, 8.267, 21.741], [0.41, 4.347, 19.908], [2.123, 5.546, 21.546], [9.285, 9.784, 17.843], [0.162, 8.372, 18.186], [7.372, 2.692, 23.554], [7.374, 9.383, 22.022], [9.12, 3.021, 21.738], [9.206, 5.639, 19.481], [9.123, 8.267, 21.738], [0.373, 9.382, 22.023], [7.368, 0.25, 23.496], [0.372, 6.83, 19.561], [5.296, 0.001, 16.137], [0.466, 9.609, 19.898], [9.12, 1.546, 23.124], [5.622, 3.02, 21.74], [2.046, 0.471, 19.4], [5.625, 5.549, 21.548], [3.815, 1.679, 19.824], [9.264, 4.425, 17.909], [0.411, 3.099, 18.298], [4.86, 1.472, 14.777], [3.875, 0.247, 23.495], [2.126, 3.017, 21.735], [0.374, 2.69, 23.547], [9.072, 0.533, 19.254], [5.621, 0.297, 21.536], [3.874, 7.942, 23.552], [5.836, 9.565, 17.857], [2.124, 8.267, 21.738], [8.599, 7.516, 18.855], [5.626, 6.796, 23.134], [5.719, 3.841, 17.976], [3.79, 2.99, 18.304], [5.622, 1.543, 23.125], [9.324, 1.966, 17.689], [7.391, 4.701, 19.858], [0.366, 0.25, 23.494], [5.522, 0.475, 19.339], [9.878, 2.842, 14.791], [2.185, 5.922, 19.398], [7.473, 9.458, 19.857], [10.402, 7.405, 16.454], [0.337, 1.644, 19.697], [7.371, 5.5, 23.512], [9.123, 6.797, 23.134], [3.871, 2.689, 23.554], [3.874, 4.134, 22.028], [2.121, 0.294, 21.542], [3.857, 4.345, 19.852], [3.874, 5.499, 23.504], [3.934, 6.829, 19.869], [6.31, 7.455, 19.28], [2.074, 1.948, 17.883], [2.542, 4.962, 15.805], [4.607, 3.529, 12.028], [0.088, 7.877, 14.129], [3.632, 9.454, 16.706], [5.486, 1.541, 8.61], [6.274, 5.745, 15.997], [3.893, 4.115, 12.938], [6.017, 2.165, 14.867], [2.136, 4.479, 17.861], [2.282, 7.511, 18.085], [6.858, 1.831, 15.926], [6.343, 3.082, 13.877], [10.258, 5.596, 14.947], [10.393, 6.977, 15.193], [2.292, 9.625, 16.474], [7.457, 8.17, 19.265]]}, "structure_after_r2SCAN": {"cell_angstrom": [10.5, 10.5, 29.0], "elements": "O O Si O O O O Si O O O Si O O O Si O Si Si O O O O O O O Si O Si Si O O O Si O O Si O Si O Si O O O O Si O O Si O Si O O O O Si O O Si O O Si Si O O Si Si O Si Si O O O Hf O Hf O Hf Hf Hf Hf Hf O O O O O Hf O O O O O O O Hf O Hf O Hf O Hf O O Hf O Hf O Hf O O O Hf O O O O Hf O O O O O Hf O Hf Hf O O O Hf O Hf O O O O Hf O Hf O O O O O O Ag O O O B Ag B B O O O O O B B B", "tags": "011101100111100111110100110110010101000001100110000011000111101100001101111222121222221211121211222122211122121111222122121211211211111122222121111111111111111111", "positions_angstrom": [[8.967, 6.445, 8.487], [2.092, 9.343, 15.167], [8.179, 4.603, 11.735], [5.132, 6.727, 10.041], [9.405, 0.626, 8.373], [6.862, 5.526, 11.778], [9.262, 4.949, 10.616], [9.169, 3.607, 6.618], [5.308, 5.463, 5.659], [1.603, 3.198, 10.416], [8.475, 1.171, 13.221], [7.595, 0.386, 12.109], [10.634, 0.139, 14.12], [7.286, 8.563, 8.25], [1.901, 3.538, 7.9], [2.943, 10.035, 11.727], [8.426, 0.244, 10.754], [2.013, 4.306, 9.296], [9.658, 10.423, 9.774], [2.982, 9.598, 10.136], [4.008, 9.13, 7.739], [3.573, 4.761, 9.495], [6.119, 5.39, 8.092], [0.86, 5.498, 9.16], [5.533, 7.513, 12.443], [0.281, 2.185, 12.398], [3.455, 10.267, 8.735], [0.508, 0.616, 10.339], [0.999, 9.258, 13.992], [6.698, 5.622, 6.54], [3.082, 10.198, 5.577], [2.626, 1.141, 11.715], [2.336, 0.606, 7.911], [9.99, 1.556, 13.664], [7.866, 4.524, 6.193], [4.337, 9.77, 12.472], [9.377, 0.523, 6.746], [7.292, 7.122, 6.184], [1.704, 3.716, 6.297], [3.676, 7.601, 5.444], [1.979, 0.696, 6.316], [1.752, 9.275, 12.54], [5.654, 9.011, 14.703], [3.804, 6.419, 7.624], [4.608, 0.813, 9.258], [6.214, 2.726, 12.328], [7.45, 3.201, 11.408], [8.884, 2.026, 6.293], [8.414, 7.812, 9.161], [9.402, 3.874, 8.203], [4.685, 5.792, 8.815], [0.396, 0.261, 6.168], [6.339, 2.317, 8.205], [3.337, 4.645, 13.717], [2.661, 4.949, 5.734], [9.754, 5.168, 9.108], [0.123, 4.007, 5.935], [8.881, 4.58, 13.154], [1.248, 1.807, 11.174], [6.18, 1.185, 11.912], [7.599, 7.586, 10.541], [7.172, 8.71, 6.616], [9.359, 4.323, 14.671], [7.082, 9.473, 12.628], [8.358, 9.813, 6.247], [4.127, 9.036, 6.123], [3.829, 6.07, 6.041], [2.122, 2.226, 5.74], [6.283, 6.888, 11.171], [5.603, 8.978, 13.113], [5.762, 9.239, 5.95], [9.67, 8.808, 9.506], [5.032, 6.237, 17.449], [7.827, 3.002, 17.462], [4.994, 1.261, 17.59], [4.081, 9.271, 21.985], [0.58, 5.39, 23.465], [2.328, 1.434, 23.088], [4.452, 7.994, 18.272], [7.577, 4.027, 21.995], [5.747, 5.413, 19.31], [2.33, 6.686, 23.093], [9.32, 5.437, 21.513], [7.582, 7.834, 23.52], [9.317, 0.186, 21.502], [0.579, 7.832, 23.516], [4.026, 9.523, 19.71], [0.579, 4.024, 21.99], [1.694, 9.828, 17.514], [8.13, 4.287, 15.717], [7.43, 1.478, 19.048], [5.832, 8.156, 21.704], [0.611, 4.239, 19.867], [2.328, 5.436, 21.51], [9.489, 9.69, 17.814], [0.354, 8.268, 18.166], [7.577, 2.582, 23.517], [7.579, 9.273, 21.985], [9.326, 2.91, 21.701], [9.418, 5.534, 19.45], [9.328, 8.156, 21.701], [0.578, 9.272, 21.986], [7.574, 0.14, 23.459], [0.576, 6.726, 19.538], [5.502, -0.09, 16.133], [0.661, 9.512, 19.863], [9.325, 1.436, 23.087], [5.827, 2.91, 21.704], [2.251, 0.369, 19.37], [5.83, 5.438, 21.511], [4.015, 1.584, 19.81], [9.484, 4.333, 17.87], [0.614, 2.986, 18.263], [5.03, 1.393, 14.786], [4.081, 0.137, 23.458], [2.331, 2.907, 21.698], [0.579, 2.58, 23.51], [9.281, 0.424, 19.231], [5.826, 0.187, 21.5], [4.08, 7.831, 23.515], [6.045, 9.465, 17.829], [2.329, 8.157, 21.701], [8.806, 7.411, 18.821], [5.831, 6.686, 23.098], [5.902, 3.738, 17.962], [3.988, 2.89, 18.283], [5.827, 1.432, 23.088], [9.506, 1.867, 17.681], [7.602, 4.583, 19.799], [0.571, 0.139, 23.458], [5.723, 0.379, 19.319], [10.014, 2.796, 14.735], [2.39, 5.819, 19.372], [7.677, 9.346, 19.817], [10.61, 7.308, 16.429], [0.55, 1.539, 19.662], [7.576, 5.39, 23.475], [9.328, 6.687, 23.097], [4.076, 2.579, 23.517], [4.079, 4.023, 21.992], [2.326, 0.184, 21.505], [4.048, 4.252, 19.817], [4.079, 5.389, 23.467], [4.135, 6.735, 19.846], [6.514, 7.348, 19.223], [2.28, 1.839, 17.854], [2.82, 4.913, 15.801], [4.75, 3.45, 12.0], [0.224, 7.824, 14.115], [3.822, 9.386, 16.693], [5.508, 1.588, 8.714], [6.573, 5.708, 16.12], [4.02, 4.046, 12.89], [6.173, 2.104, 14.889], [2.332, 4.379, 17.825], [2.478, 7.404, 18.056], [7.032, 1.781, 15.933], [6.47, 3.038, 13.898], [10.435, 5.528, 14.902], [10.571, 6.9, 15.163], [2.484, 9.53, 16.448], [7.659, 8.066, 19.22]]}, "run_times": ["melt and quench of 2 cells with the learned potential PET-MAD, 64 runs (162 atoms): 2,825 to 5,617 s each on 4 vCPUs (AMD EPYC, Intel Xeon).", "r²SCAN relaxation, 127 runs (162 atoms): 125 to 1,172 s each on 16 vCPUs (AMD EPYC, Intel Xeon).", "HSE06 single point, 4 runs (162 atoms): 470 to 717 s each on 16 vCPUs (AMD EPYC, Intel Xeon)."]}